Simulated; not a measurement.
{"formula": "Rb2GdInO4", "space_group": "P-3m1", "property": "magnetic ordering temperature, exchange couplings and magnons", "method": {"name": "r²SCAN fit to collinear orders' energies, with a classical Monte Carlo", "program": "The DFT code and UppASD 6.0.2", "known_error": "Our tests had too few crystals with such spins to give its error."}, "notes": ["These values belong to the calculated collinear order, which may well not be the real one, and another order would have others.", "The couplings are from the energies of collinear orders, with the relaxed crystal held. 14 runs were made, in cells of up to 32 atoms. The k-meshes have 16 to 49 points.", "The model leaves out anisotropy, which can hold a collinear order against a small gain.", "The Curie–Weiss temperature is much rougher than an ordering temperature, and can have the wrong sign where couplings compete.", "A coupling's neighbours are the number of such pairs that an atom of its first site has, on average.", "With the same couplings, quantum spins S would have mean-field and Curie–Weiss temperatures (S + 1)/S times as large as these classical ones.", "The model leaves out the spins' dipolar energy, which matters where they order at a few kelvin.", "The remaining notes are on the crystal's structure and ground state.", "The gap of an oxide of Zn, Cd, In or tetravalent Sn in r²SCAN is often half the real one.", "r²SCAN can choose the wrong magnetic order, or give one to a crystal that really has none."], "caution": "Some of these results are doubtful; see the notes after them.", "structure": {"cell": {"a": 3.448, "c": 12.891}, "sites": [["Rb", "2d", "1/3", "2/3", 0.2561], ["Gd", "1a", 0, 0, 0], ["In", "1b", 0, 0, 0.5], ["O", "2d", "1/3", "2/3", 0.5841], ["O", "2d", "1/3", "2/3", 0.9071]], "relaxed_in": "r²SCAN", "starting_structure": "a calculated one from the Open Quantum Materials Database"}, "values": {"neel_temperature_K": null, "mean_field_temperature_K": null, "curie_weiss_temperature_K": -26, "model_keeps_the_order": false, "magnon_bandwidth_meV": null, "mean_spins_with_what_they_induce_μB": {"Gd": 7.0}, "chief_couplings": [{"pair": "Gd–Gd", "distance_Å": 3.45, "neighbours": 6, "spins": "67% opposed", "J_meV": -1.11}, {"pair": "Gd–Gd", "distance_Å": 5.97, "neighbours": 6, "spins": "67% opposed", "J_meV": -0.01}, {"pair": "Gd–Gd", "distance_Å": 6.9, "neighbours": 6, "spins": "parallel", "J_meV": 0.0}]}, "ground_state": {"method": "r²SCAN", "program": "dft", "energy_above_hull_meV_per_atom": 17, "magnetic_order": "antiferromagnetic"}, "notes_on_the_results": {"notes": ["They are fitted to E = −Σ J e·e over pairs of unit vectors, so a positive J favours parallel spins. There are 4 couplings, out to 12.9 Å, which take in those of longer bonds. Of the couplings, 1 is too small to tell from none, and taken as none. The fit misses the energies by 0.00 meV per spin, where those energies span 4.5 meV per spin.", "All of one atom's couplings add up to: Gd +2.25 meV. In such a sum each counts as positive where it favours this order. In the model, parallel spins lie 4.5 meV per spin above this order, with the structure held.", "Cooled in UppASD, the model ends in a spiral or canted state, 0.51 meV per spin below this order. That gain is 31.1% of the cooled state's energy. In that state the Gd–Gd pairs at 3.45 Å that are parallel in this order have a mean cosine of −0.50, and the Gd–Gd pairs at 3.45 Å that are opposed in this order have a mean cosine of −0.50.", "In a classical Monte Carlo (UppASD) the cooled state orders at 3.7 K, against 13 K in mean field. Since that state isn't the collinear order that was calculated, neither of its temperatures is given as a value. In one direction its order has next to no stiffness, since its layers or chains are hardly coupled or since couplings cancel, and a lone layer or chain of such spins never quite orders. So the Monte Carlo's figure is only an estimate: the temperature at which the order spreads across the finite sample that was simulated, or across one of its layers. Whether and where the real crystal orders would depend on its anisotropy and on quantum fluctuations, which are left out."]}, "run_times": {"this_property": ["r²SCAN single point, 6 runs (16 atoms, spin-polarised): from 25 s to 40 s (both of those: 49 k-points) on 4 vCPUs (Intel Xeon), summing to 3.1 min.", "r²SCAN single point, 8 runs (32 atoms, spin-polarised): from 7 s to 26 s (both of those: 25 k-points) on 16 vCPUs, summing to 2.2 min.", "UppASD, classical Heisenberg Monte Carlo temperature scan with the model's ground state (2 spins and 18 couplings per cell, supercells of some thousands of spins): 58 s on 16 vCPUs (AMD EPYC).", "Together these used 63 vCPU-minutes."]}}